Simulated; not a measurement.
{"formula": "C30H30ClNO6S", "space_group": "P1", "property": "refractive index and optical absorption", "method": {"name": "r²SCAN+rVV10 by independent particles, moved to HSE06's gap, without excitons, local fields, phonons or spin–orbit coupling", "program": "dft", "known_error": "In our tests on three crystals of molecules or rare-gas atoms the refractive index was 6 to 9% too high, partly because their relaxed cells are denser than the measured ones."}, "notes": ["Local fields, which are strong in a molecule or a molecular ion, would lower the index most along its bonds, and can halve the birefringence, though they hardly changed a carbonate's.", "The onsets rest on HSE06's gap, which is too narrow in such crystals, and leave out excitons, which lower a real edge and so take back much of that error, or reverse it. In our two tests, that gap lay 0.3 and 0.4 eV above the measured edge of absorption.", "Coordinates of k are in the reciprocal axes of the conventional cell.", "The remaining notes are on the crystal's structure and ground state.", "In a crystal of molecules, the gap in r²SCAN+rVV10 was typically 35 to 45% narrower than by G₀W₀ in our tests."], "structure": {"cell": {"a": 7.988, "b": 9.189, "c": 10.115, "alpha": 68.39, "beta": 78.24, "gamma": 84.27}, "sites": [["C", "1a", 0, 0, 0], ["C", "1a", 0.0043, 0.8447, 0.5839], ["C", "1a", 0.035, 0.4766, 0.8915], ["C", "1a", 0.1201, 0.4747, 1.0122], ["C", "1a", 0.1328, 0.8341, 0.2506], ["C", "1a", 0.1396, 0.1402, 0.3772], ["C", "1a", 0.1599, 0.0347, 0.0154], ["C", "1a", 0.2281, 0.9513, 0.138], ["C", "1a", 0.237, 0.2805, 0.3685], ["C", "1a", 0.2564, -0.0003, 0.4454], ["C", "1a", 0.32, 0.2129, 0.5003], ["C", "1a", 0.3251, 0.0506, 0.549], ["C", "1a", 0.3876, 0.2906, 0.5713], ["C", "1a", 0.3945, 0.9605, 0.6701], ["C", "1a", 0.4582, 0.2031, 0.6925], ["C", "1a", 0.46, 0.0374, 0.7432], ["C", "1a", 0.503, 0.8001, 0.9341], ["C", "1a", 0.5205, 0.4329, 0.7254], ["C", "1a", 0.6349, 0.429, 0.1859], ["C", "1a", 0.6721, 0.2746, 0.1965], ["C", "1a", 0.6974, 0.4846, 0.2763], ["C", "1a", 0.7709, 0.1761, 0.2931], ["C", "1a", 0.7983, 0.3879, 0.3729], ["C", "1a", 0.8368, 0.234, 0.3811], ["C", "1a", 0.9039, 0.9736, 0.566], ["C", "1a", 0.9066, 0.8824, 0.1145], ["C", "1a", 0.9353, 0.0852, 0.862], ["C", "1a", 0.9451, 0.6957, 0.7021], ["C", "1a", 0.9618, 0.135, 0.4742], ["C", "1a", 0.9706, 0.8006, 0.2404], ["H", "1a", 0.0863, 0.3838, 0.8499], ["H", "1a", 0.0362, 0.0874, 0.7703], ["H", "1a", 0.071, 0.5711, 0.0491], ["H", "1a", 0.0922, 0.3652, 0.1033], ["H", "1a", 0.123, 0.1439, 0.2717], ["H", "1a", 0.1537, 0.3825, 0.3678], ["H", "1a", 0.2587, 0.4829, 0.9783], ["H", "1a", 0.2349, 0.1252, 0.9279], ["H", "1a", 0.3332, 0.3171, 0.2695], ["H", "1a", 0.3552, 0.9754, 0.145], ["H", "1a", 0.3633, -0.0101, 0.3617], ["H", "1a", 0.3837, 0.417, 0.5334], ["H", "1a", 0.3961, 0.8339, 0.7064], ["H", "1a", 0.3679, 0.7724, 0.9538], ["H", "1a", 0.3894, 0.4809, 0.7251], ["H", "1a", 0.5564, 0.5023, 0.1098], ["H", "1a", 0.5448, 0.7678, 1.0374], ["H", "1a", 0.5804, 0.7365, 0.8695], ["H", "1a", 0.5782, 0.4608, 0.8012], ["H", "1a", 0.5958, 0.4839, 0.6169], ["H", "1a", 0.6635, 0.6027, 0.2731], ["H", "1a", 0.7989, 0.0564, 0.2983], ["H", "1a", 0.7777, 0.9617, 0.6331], ["H", "1a", 0.7818, 0.8552, 0.1046], ["H", "1a", 0.8482, 0.4318, 0.4429], ["H", "1a", 0.8994, 0.2067, 0.8504], ["H", "1a", 0.8968, 0.4659, 0.9246], ["H", "1a", 0.8222, 0.0317, 0.8568], ["H", "1a", 0.8977, 0.7101, 0.3293], ["H", "1a", 0.9715, 0.1918, 0.5507], ["O", "1a", 0.0722, 0.623, 0.7722], ["O", "1a", 0.1183, 0.5945, 0.4899], ["O", "1a", 0.3991, 0.7228, 0.3708], ["O", "1a", 0.5236, 0.2662, 0.7725], ["O", "1a", 0.5259, 0.9644, 0.8661], ["O", "1a", 0.7987, 0.6533, 0.7352], ["N", "1a", 0.1746, 0.8472, 0.5093], ["S", "1a", 0.2159, 0.733, 0.4092], ["Cl", "1a", 0.5917, 0.2053, 0.0837]], "relaxed_in": "r²SCAN+rVV10", "starting_structure": "a measured one from the Crystallography Open Database"}, "values": {"refractive_index_at_long_wavelengths": 1.71, "electronic_permittivity": 2.94, "refractive_index_at_589_nm": 1.75, "refractive_index_at_589_nm_by_polarisation": {"at 45° from a": 1.62, "at 13° from b": 1.77, "at 40° from c": 1.86}, "birefringence_at_long_wavelengths": 0.209, "birefringence_at_589_nm": 0.238, "abbe_number": 25, "onset_of_direct_absorption_at_1_per_μm_eV": 4.06, "onset_above_band_gap_eV": 0.4, "onset_of_direct_absorption_at_10_per_μm_eV": 4.62, "direct_absorption_at_589_nm_per_μm": 0, "efficiency_of_an_ideal_solar_cell_0.5_μm_thick_by_direct_absorption_percent": 0.1}, "ground_state": {"method": "r²SCAN+rVV10", "program": "dft", "energy_above_hull_meV_per_atom": 230, "magnetic_order": "none"}, "notes_on_the_results": {"notes": ["Every transition is moved up by 0.83 eV, which makes the least direct gap 3.67 eV, as in HSE06. That is also its band gap, to within 0.02 eV.", "The transition across r²SCAN+rVV10's least direct gap, at the zone-boundary point k = (0, 0.5, 0.5), is forbidden or nearly so: its Kane energy 2|p|²/m is under 0.01 eV. The first transition at that point whose mean Kane energy is 1 eV or more lies 1.32 eV higher.", "Direct absorption that is under 1 per μm, but can still matter in a thick piece, begins at the least direct gap of 3.67 eV.", "Some polarisation reaches 1 per μm at 3.67 eV, and each has done so by 4.53 eV. But they don't all reach it at once until 5.02 eV.", "Up to 11 eV, the mean ε₂, smoothed by 0.1 eV, has peaks of 3.0 at 5.3 eV, 4.5 at 6.2 eV and 0.83 at 8.0 eV.", "The remaining notes are on the crystal's structure and ground state.", "Its volume ends 5% smaller than in the measured structure from which it began. The calculation leaves out thermal and zero-point expansion."]}, "run_times": {"this_property": ["HSE06 single point with band energies (69 atoms, 18 k-points, bands at 6 k-points): 62 s on 32 vCPUs (Intel Xeon).", "r²SCAN+rVV10 single point with independent-particle optics (69 atoms, 36 k-points, 267 bands, k·p interpolation between the k-points): 2.5 min on 16 vCPUs (Intel Xeon).", "r²SCAN+rVV10 single point with independent-particle optics (69 atoms, 36 k-points, 1 k-point for the optics, 96 empty bands): 1.8 min on 16 vCPUs (Intel Xeon).", "Together these used 1.7 vCPU-hours."]}}